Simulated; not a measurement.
{"formula": "Tb3OsO7", "space_group": "Cmcm", "property": "Bader charges", "method": {"name": "r²SCAN, with Bader's analysis of the density", "program": "our DFT code", "known_error": "In our tests on ten compounds of lanthanides with 4f in the core, our DFT code's charge on the lanthanide was 0.03 to 0.08 e higher than VASP's, and no other element's differed by more."}, "notes": ["Sites are numbered by element in the order of the structure's list, and are given only where an element's atoms differ by 0.05 e or more.", "A Bader charge is not an oxidation state: in a salt it's usually smaller, and in an alloy it also counts how the atoms share the space.", "Our own script averages the atoms' charges, and gives any maximum of the density on a bond between two like atoms of a non-metal or metalloid to those atoms.", "The values leave out spin–orbit coupling.", "The remaining notes are on the crystal's structure and ground state.", "Tb is calculated as trivalent, with its 4f electrons held in the core, so their moment and levels are left out. Its PAW file is pslibrary's, regenerated with an added f projector that was set by agreement with VASP.", "Tb's filled 4f level can really lie above the anions' bands, and narrow the gap greatly.", "With spin–orbit coupling a gap in r²SCAN is usually too narrow, so it needn't be nearer the real one than the gap without.", "The ground state's values with spin–orbit coupling are our DFT code's without it, plus the changes that VASP finds in r²SCAN, since our DFT code can't add it with our PAW files that hold 4f electrons in the core.", "The magnetic orders were compared without spin–orbit coupling, which is strong on Os, and can change which is lowest.", "r²SCAN can choose the wrong magnetic order, or give one to a crystal that really has none."], "caution": "The crystal's structure or ground state is in some doubt; see the notes after the results.", "structure": {"cell": {"a": 10.518, "b": 7.318, "c": 7.378}, "sites": [["Tb", "4a", 0, 0, 0], ["Tb", "8g", 0.2268, 0.2943, 0.25], ["Os", "4b", 0, 0.5, 0], ["O", "4c", 0, 0.4207, 0.25], ["O", "8g", 0.1329, 0.023, 0.25], ["O", "16h", 0.1274, 0.308, 0.5358]], "relaxed_in": "r²SCAN", "starting_structure": "a calculated one from the Materials Project"}, "values": {"mean_charges_e": {"Tb": 2.21, "Os": 2.36, "O": -1.29}, "charges_of_unlike_sites_e": {"O1": -1.15, "O2": -1.43, "O3": -1.25}, "mean_basin_volumes_Å3": {"Tb": 13.7, "Os": 10.6, "O": 12.9}}, "ground_state": {"method": "r²SCAN", "program": "our DFT code", "energy_above_hull_meV_per_atom": 0, "magnetic_order_without_4f_moments": "antiferromagnetic"}, "notes_on_the_results": {"notes": ["The remaining notes are on the crystal's structure and ground state.", "The ground state's band edges weren't searched for again with spin–orbit coupling, so its gap with that may be too wide.", "Without a U, the gap in r²SCAN of a compound with moments on an open d shell can be several times too narrow."]}, "run_times": {"this_property": ["Our DFT code, r²SCAN single point with Bader charges (44 atoms, 75 k-points, spin-polarised): 51 s on 16 vCPUs (AMD EPYC)."]}}